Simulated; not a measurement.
{"material": "amorphous As₈Sb₈Te₈₄", "family": "selector and phase-change alloys", "design": {"base": "Te", "second": "As", "second_percent": 8, "third": "Sb", "third_percent": 8, "fourth": null, "fourth_percent": 0}, "nominal_atomic_percent": {"As": 8.0, "Sb": 8.0, "Te": 84.0}, "method": "One cell of this glass. A learned potential (a NEP) made a melt of about 100 atoms at 1400 K. The DFT code then cooled it on r²SCAN+rVV10's own forces, from 1200 to 300 K at 14 K/ps under 0.3 GPa, at Γ, with large-core PAW datasets, a cutoff of 300 eV, a smearing of 0.15 eV, steps of 12 fs and a loose convergence of the electrons. It then relaxed the atoms and the volume at 0 K, with its usual datasets. One cell's values scatter about the glass's. The load was chosen to bring six trial glasses near their measured densities when a learned potential cooled them. So fast a quench leaves more disorder than a real glass has, and the composition may really crystallise or unmix. The DFT code calculated the cells in r²SCAN+rVV10 at Γ, without spin. A cell counts as relaxed if no force is over 0.15 eV/Å. A learned potential proposes how the ions follow a strain or a field, and directions in which it slides are pinned. That can leave one cell's modulus a fifth too high. The moduli are Voigt's averages, an upper bound. Neighbours are counted within 0.4 Å of the sum of their covalent radii but not across four-membered rings, and their means are over the atoms. The mean bond length averages each kind of bond's median. The formation energy is from the elements' crystals, in the same build and at the same cutoff but on their own k-meshes, with no correction. The electrons' responses are plain r²SCAN's. ε∞ and the Born charges are by perturbation theory, on a shifted 2×2×2 mesh. The spectrum is the DFT code's, of independent electrons on a 2×2×2 mesh, with the empty bands raised by HSE06's shift. Tauc's line is fitted where α is 100,000 to 400,000 per cm. The index is at 1550 nm, from that spectrum alone. The index leaves out the defects' absorption, below the Tauc gap or under 0.25 eV in r²SCAN. A nearly gapless cell's index can be a fifth from the others'. In plain r²SCAN this cell's gap is 0.29 eV at Γ, but 0.14 eV on the spectrum's mesh, so a gap at Γ overstates its band gap.", "check_against_measurements": "None of these values has been checked against measurements.", "atoms_in_the_cell": {"As": 8, "Sb": 8, "Te": 84}, "density_g_per_cm3": 5.747, "youngs_modulus_gpa": null, "mean_coordination": 2.3, "mean_bond_length_angstrom": 2.814, "formation_energy_ev_per_atom": 0.1, "refractive_index": 5.096, "tauc_gap_ev": 0.56, "bulk_modulus_gpa": null, "shear_modulus_gpa": null, "hse06_gap_between_levels_at_gamma_ev": 0.41, "failures": ["It gave no response to a field. Its gap in r²SCAN is under 0.25 eV, at Γ or on a 2×2×2 mesh, which is too narrow for a response to a field."], "structure_relaxed_by_dft": {"cubic_cell_side_angstrom": 15.257, "positions_angstrom": {"As": [[13.795, 5.605, 15.222], [6.014, 6.016, 8.656], [11.904, 10.753, 7.431], [7.132, 0.352, 7.357], [2.156, 13.275, 6.469], [14.809, 4.169, 5.066], [6.1, 1.97, 5.782], [8.157, 9.227, 9.026]], "Sb": [[2.106, 0.351, 11.241], [10.075, 8.869, 4.555], [5.83, 0.013, 3.906], [13.065, 5.329, 6.766], [14.882, 10.827, 4.766], [12.878, 12.926, 13.706], [8.888, 14.591, 14.743], [11.727, 8.29, 8.467]], "Te": [[10.064, 5.303, 10.342], [0.111, 14.979, 6.199], [14.294, 8.496, 9.695], [0.322, 0.37, 3.534], [12.223, 1.772, 14.775], [6.334, 6.006, 15.25], [2.128, 5.806, 10.431], [12.007, 3.227, 10.217], [9.77, 13.411, 12.314], [14.331, 4.185, 13.058], [3.745, 1.334, 6.778], [11.13, 11.975, 9.723], [7.786, 9.024, 2.875], [4.707, 9.85, 0.833], [8.925, 2.887, 1.848], [7.834, 4.143, 8.156], [6.813, 11.393, 9.797], [13.226, 8.656, 5.53], [14.7, 5.743, 9.393], [4.648, 6.889, 3.576], [4.465, 5.518, 13.063], [2.483, 2.178, 3.27], [2.513, 12.8, 3.849], [11.274, 10.577, 14.402], [10.834, 4.393, 4.938], [9.197, 6.825, 6.512], [3.177, 0.452, 1.094], [9.439, 10.932, 6.459], [9.865, 2.224, 13.346], [5.848, 13.475, 6.48], [12.502, 2.604, 7.521], [5.964, 12.741, 1.507], [1.04, 2.278, 9.354], [14.322, 14.289, 9.882], [3.642, 14.253, 9.302], [12.943, 2.565, 4.086], [6.082, 14.886, 12.545], [8.167, 7.878, 14.114], [6.915, 4.194, 12.414], [0.637, 11.261, 7.336], [1.804, 7.808, 13.583], [7.374, 11.406, 12.542], [13.815, 0.475, 12.199], [1.645, 11.156, 0.511], [10.479, 0.766, 10.941], [9.435, 0.42, 6.084], [14.546, 11.284, 11.983], [10.814, 5.961, 2.648], [3.166, 5.486, 5.509], [10.336, 6.084, 14.58], [6.693, 11.209, 4.381], [7.306, 7.262, 10.644], [10.233, 9.466, 10.755], [0.583, 4.709, 1.333], [14.395, 7.998, 14.256], [4.516, 13.529, 14.383], [8.464, 11.885, 0.446], [1.134, 9.094, 2.443], [11.786, 6.504, 12.281], [5.401, 9.352, 13.408], [3.155, 3.698, 8.297], [1.565, 3.186, 13.862], [13.023, 12.99, 4.533], [6.442, 1.721, 1.361], [5.095, 4.097, 2.374], [12.657, 9.795, 1.392], [11.145, 11.486, 3.093], [1.662, 12.487, 12.762], [11.944, 14.682, 8.47], [14.69, 6.231, 3.447], [0.832, 0.562, 14.746], [3.047, 7.421, 1.059], [6.488, 2.657, 10.17], [1.761, 7.634, 6.446], [3.589, 11.806, 10.874], [3.771, 8.926, 7.858], [2.663, 8.54, 10.438], [4.263, 1.745, 12.521], [8.554, 14.465, 3.757], [7.9, 5.36, 2.71], [14.73, 12.91, 0.661], [11.46, 14.662, 0.853], [6.509, 7.728, 6.737], [3.932, 10.407, 4.217]]}}, "notes_on_the_results": {"why_null": "Values of youngs_modulus_gpa, bulk_modulus_gpa and shear_modulus_gpa that aren't known to be sound are left out."}, "run_times": ["melt and quench on a learned NEP in LAMMPS, and an anneal on PET-MAD-S 1.6, of which only 4 hot melts are used here, 6 runs (100 atoms): 875 to 1,224 s each on 4 vCPUs (AMD EPYC).", "r²SCAN+rVV10 dynamics in the DFT code, for one of a quench's four stages, 16 runs (100 atoms): 156 to 263 s each on one H100.", "r²SCAN+rVV10 relaxation, 4 runs (100 atoms): 160 to 295 s each on 8 vCPUs (Intel Xeon).", "r²SCAN optical spectrum and HSE06 levels in the DFT code, 4 runs (100 atoms): 235 to 367 s each on 16 vCPUs (Intel Xeon).", "r²SCAN+rVV10 elastic constants in the DFT code, with the ions' moves proposed by the learned potential PET-MAD-S 1.6, 4 runs (100 atoms): 219 to 352 s each on 16 vCPUs (AMD EPYC).", "r²SCAN response to a field in the DFT code, 2 runs (100 atoms): 28 to 38 s each on one H100.", "r²SCAN+rVV10 force constants in the DFT code, along moves proposed by the learned potential PET-MAD-S 1.6, 2 runs (100 atoms): 185 to 186 s each on 16 vCPUs (AMD EPYC, Intel Xeon)."]}